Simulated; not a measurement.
{"material": "Ca₂N on Ge(111)", "family": "metallic compounds on silicon and germanium", "design": {"semiconductor": "Ge", "face": "(111)", "contact": "Ca2N"}, "name": "Ca₂N on Ge(111)", "semiconductor": "Ge", "semiconductor_face": "(111)", "contact": "Ca2N", "contact_structure": "relaxed from COD 2200084", "contact_space_group": "R-3m", "spin": "none, so any magnetic order is left out", "terminating_element": null, "segregated_element": null, "method": "Periodic cells of alternating semiconductor and contact, each with two interfaces and its own orientation of the contact, which takes the strain. The learned potential PET-MAD chose each cell's endings and arrangement. Our DFT code then relaxed all but the semiconductor's middle in r²SCAN (PAW, 480 eV). A barrier joins r²SCAN's Fermi level to the bulk's HSE06 band edges through the electrostatic potential in that middle, with spin–orbit coupling in the valence edge. It and the interface energy are means of the cell's two interfaces. The interface energy is against the bulk semiconductor and the strained contact, whose strain energy is the learned potential's, at the chemical potentials given, which are in the middle of any range that is left free, and against the pure element for any added atoms. That with no reservoir has each cell at the potentials that favour it least, of those that the two crystals allow. A relaxation has settled once its forces are under 0.12 eV/Å and the next step promises under 0.03 eV, or once they are under 0.35 eV/Å and two steps have gained under 0.03 eV.", "check_against_measurements": {"summary": "This method failed its comparison with measurements on such contacts. Against published barriers of 12 compound contacts on Si and Ge, half of them sputtered nitrides and most with one reading, it was 0.30 eV off (root mean square). The difference between two contacts was 0.36 eV off, which is worse than the 0.26 eV of predicting none, and had the right sign in only 7 of 18 pairs that differ by 0.2 eV or more. Three of the nitrides, including the worst miss, had an amorphous layer at the interface, which the calculation lacks, but it fails without them too. SiGe and interface energies are unchecked. So these values are this method's, and aren't known to be a real contact's.", "properties": {}}, "known_limit": "In the comparison with measurements, six of the seven contacts on Ge whose electron barriers were calculated under 0.35 eV measure 0.49 to 0.60 eV. So a low calculated electron barrier on Ge, or a high one for holes, is probably not a real contact's.", "notes": ["every interface is clean and at 0 K; the search lets the outer 3 to 4 Å of each crystal mix, which for a reactive metal can take up most or all of the contact, as that may be only 11 Å thick", "the search is short and can miss the lowest arrangement, and the barriers have no image lowering or band bending", "the k-mesh is shifted to leave out the zone's centre, so states at a band's very edge aren't sampled; a negative barrier means that the Fermi level lies in the band, and its size is rough", "VASP supplied the band edges' small steps from the k-mesh to the true extrema, and the spin–orbit shift"], "caution": "Some of these results are doubtful; see the notes after them.", "electron_barrier_eV": 0.57, "hole_barrier_eV": 0.09, "hse06_band_gap_eV": 0.65, "interface_energy_J_per_m2": -0.25, "interface_energy_with_no_reservoir_J_per_m2": -0.08, "values_are": "means over the cells", "cells_without_a_result": 0, "barrier_standard_error_eV": 0.19, "barrier_standard_error_is": "from these cells' scatter", "chemical_potentials_against_the_elements_eV": {"Ge": 0.0, "Ca": -0.67, "N": -1.35}, "cells": [{"contact_face": "(0001)", "contact_strains_percent": [-1.4, -1.4], "area_angstrom2": 97.6, "formula": "Ca54Ge112N27", "electron_barrier_eV": 0.75, "hole_barrier_eV": -0.1, "interface_energy_J_per_m2": -0.27, "k_mesh": [4, 4, 1], "largest_force_eV_per_angstrom": 0.06, "relaxation_settled": true, "thickest_mixed_layer_angstrom": 0.0, "contact_atoms": 81, "contact_atoms_over_3.6_angstrom_from_the_semiconductors": 63, "structure_from_the_learned_potential": {"lattice_angstrom": [[-2.007, 10.427, 0.0], [-8.027, -6.951, 0.0], [-3.841, 2.048, 44.975]], "species": ["Ca", "Ca", "Ca", "Ca", "Ca", "Ca", "Ca", "Ca", "Ca", "N", "N", "N", "N", "N", "N", "N", "N", "N", "Ca", "Ca", "Ca", "Ca", "Ca", "Ca", "Ca", "Ca", "Ca", "Ge", "Ge", "Ge", "Ge", "Ge", "Ge", "Ge", "Ge", "Ge", "Ge", "Ge", "Ge", "Ge", "Ge", "Ge", "Ge", "Ge", "Ge", "Ge", "Ge", "Ge", "Ge", "Ge", "Ge", "Ge", "Ge", "Ge", "Ge", "Ge", "Ge", "Ge", "Ge", "Ge", "Ge", "Ge", "Ge", "Ge", "Ge", "Ge", "Ge", "Ge", "Ge", "Ge", "Ge", "Ge", "Ge", "Ge", "Ge", "Ge", "Ge", "Ge", "Ge", "Ge", "Ge", "Ge", "Ge", "Ge", "Ge", "Ge", "Ge", "Ge", "Ge", "Ge", "Ge", "Ge", "Ge", "Ge", "Ge", "Ge", "Ge", "Ge", "Ge", "Ge", "Ge", "Ge", "Ge", "Ge", "Ge", "Ge", "Ge", "Ge", "Ge", "Ge", "Ge", "Ge", "Ge", "Ge", "Ge", "Ge", "Ge", "Ge", "Ge", "Ge", "Ge", "Ge", "Ge", "Ge", "Ge", "Ge", "Ge", "Ge", "Ge", "Ge", "Ge", "Ge", "Ge", "Ge", "Ge", "Ge", "Ge", "Ge", "Ge", "Ca", "Ca", "Ca", "Ca", "Ca", "Ca", "Ca", "Ca", "Ca", "N", "N", "N", "N", "N", "N", "N", "N", "N", "Ca", "Ca", "Ca", "Ca", "Ca", "Ca", "Ca", "Ca", "Ca", "Ca", "Ca", "Ca", "Ca", "Ca", "Ca", "Ca", "Ca", "Ca", "N", "N", "N", "N", "N", "N", "N", "N", "N", "Ca", "Ca", "Ca", "Ca", "Ca", "Ca", "Ca", "Ca", "Ca"], "cartesian_positions_angstrom": [[-9.834, 3.586, -17.272], [-6.451, 2.379, -17.196], [-9.178, 0.06, -17.192], [-4.526, 8.206, -17.164], [-7.124, 5.903, -17.157], [-8.477, -3.349, -17.158], [-3.156, 1.274, -17.159], [-3.809, 4.724, -17.151], [-5.813, -1.076, -17.092], [-2.504, 8.604, -16.029], [-7.811, 3.927, -16.03], [-1.107, 1.66, -16.011], [-1.813, 5.122, -15.962], [-4.472, 2.791, -15.964], [-7.172, 0.462, -15.942], [-5.15, 6.265, -15.943], [-3.812, -0.659, -15.897], [-6.471, -3.004, -15.889], [-8.532, 2.008, -14.813], [-1.785, -0.23, -14.743], [-7.095, -4.96, -14.734], [-3.193, 6.703, -14.654], [-5.813, 4.272, -14.652], [-2.424, 3.209, -14.609], [-7.853, -1.458, -14.576], [-5.167, 0.859, -14.576], [-4.462, -2.604, -14.536], [-5.989, -1.136, -12.067], [-3.996, 2.339, -12.025], [-6.028, 5.802, -12.016], [-1.975, 5.757, -12.014], [-1.994, -1.267, -11.993], [-8.122, -4.599, -11.992], [-7.944, 2.363, -11.965], [-10.03, 3.471, -11.15], [-6.048, -3.458, -11.138], [-3.979, -0.009, -11.129], [-7.997, 0.015, -11.121], [-4.0, 6.894, -11.063], [-5.979, 3.499, -11.053], [-2.033, 3.489, -11.024], [-10.03, 3.474, -8.664], [-6.018, -3.472, -8.655], [-4.008, 0.0, -8.649], [-8.015, -0.004, -8.644], [-3.999, 6.942, -8.604], [-6.009, 3.487, -8.598], [-2.009, 3.471, -8.576], [-4.012, -2.316, -7.796], [-8.034, 4.64, -7.796], [-1.99, 8.115, -7.794], [-6.013, 1.156, -7.791], [-2.0, 1.14, -7.788], [-8.014, -2.315, -7.786], [-4.01, 4.637, -7.763], [-8.027, -2.317, -5.325], [-2.007, 8.11, -5.325], [-6.02, 1.158, -5.325], [-8.027, 4.634, -5.325], [-2.007, 1.158, -5.325], [-4.013, 4.634, -5.325], [-4.013, -2.317, -5.325], [-6.02, -1.158, -4.506], [-8.027, 2.317, -4.506], [-4.013, 2.317, -4.506], [-6.02, 5.793, -4.506], [-8.027, -4.634, -4.506], [-2.007, 5.793, -4.506], [-2.007, -1.158, -4.506], [-6.02, -1.158, -2.048], [-8.027, 2.317, -2.048], [-4.013, 2.317, -2.048], [-6.02, 5.793, -2.048], [-8.027, -4.634, -2.048], [-2.007, 5.793, -2.048], [-2.007, -1.158, -2.048], [-4.013, 0.0, -1.229], [-6.02, 3.476, -1.229], [-2.007, 3.476, -1.229], [-4.013, 6.951, -1.229], [-6.02, -3.476, -1.229], [-8.027, 0.0, -1.229], [-2.007, 10.427, -1.229], [-4.013, 0.0, 1.229], [-6.02, 3.476, 1.229], [-2.007, 3.476, 1.229], [-4.013, 6.951, 1.229], [-6.02, -3.476, 1.229], [-8.027, 0.0, 1.229], [0.0, 0.0, 1.229], [-2.007, 1.158, 2.048], [-4.013, 4.634, 2.048], [-8.027, -2.317, 2.048], [-2.007, 8.11, 2.048], [-4.013, -2.317, 2.048], [-6.02, 1.158, 2.048], [-8.027, 4.634, 2.048], [-2.007, 1.158, 4.506], [-4.013, 4.634, 4.506], [-8.027, -2.317, 4.506], [-2.007, 8.11, 4.506], [-4.013, -2.317, 4.506], [-6.02, 1.158, 4.506], [-8.027, 4.634, 4.506], [-8.027, -4.634, 5.325], [-2.007, 5.793, 5.325], [-6.02, -1.158, 5.325], [-8.027, 2.317, 5.325], [-2.007, -1.158, 5.325], [-4.013, 2.317, 5.325], [-6.02, 5.793, 5.325], [-4.018, 2.323, 7.764], [-2.006, -1.163, 7.782], [-6.04, -1.168, 7.788], [-8.02, -4.64, 7.79], [-8.03, 2.314, 7.793], [-2.012, 5.798, 7.795], [-6.024, 5.805, 7.797], [-4.024, 0.006, 8.573], [-2.013, 3.465, 8.6], [-6.013, 3.477, 8.609], [-10.04, 3.47, 8.634], [-4.016, 6.959, 8.651], [-8.032, -0.001, 8.652], [-6.028, -3.475, 8.66], [-4.023, 0.029, 11.021], [-2.06, 3.442, 11.058], [-5.993, 3.456, 11.07], [-10.029, 3.472, 11.107], [-4.021, 6.997, 11.131], [-8.034, -0.028, 11.135], [-6.042, -3.474, 11.144], [-7.977, 4.59, 11.955], [-4.048, -2.221, 11.984], [-4.009, 4.662, 12.009], [-8.13, -2.378, 12.009], [-2.04, 1.126, 12.022], [-5.998, 1.146, 12.025], [-1.984, 8.119, 12.062], [-2.389, 6.125, 14.538], [-7.769, 1.531, 14.583], [-1.07, -0.781, 14.592], [-4.356, 0.326, 14.609], [-1.711, 2.732, 14.638], [-5.126, 3.79, 14.681], [-7.008, -1.938, 14.715], [-3.723, -3.184, 14.754], [-6.428, -5.408, 14.821], [-8.403, -0.409, 15.89], [-3.73, 7.676, 15.914], [-3.072, 4.208, 15.95], [-9.107, 3.066, 15.958], [-2.393, 0.75, 15.973], [-5.744, 1.889, 15.973], [-5.04, -1.586, 16.018], [-7.746, -3.859, 16.026], [-6.421, 5.352, 16.047], [-1.732, 8.064, 17.1], [-3.732, 2.276, 17.157], [-1.075, 4.639, 17.154], [-6.404, -0.015, 17.157], [-3.031, -1.184, 17.171], [-4.368, 5.741, 17.175], [-0.426, 1.13, 17.196], [-7.091, 3.396, 17.212], [-5.734, -3.488, 17.275], [-8.368, -0.49, 21.23], [-3.015, 4.144, 21.232], [-7.698, -3.966, 21.23], [-5.692, 1.826, 21.232], [-2.346, 0.667, 21.232], [-9.036, 2.984, 21.23], [-5.022, -1.65, 21.23], [-3.683, 7.618, 21.23], [-6.36, 5.302, 21.231], [-1.011, 4.529, 22.491], [-3.686, 2.21, 22.491], [-0.342, 1.05, 22.491], [-6.363, -0.107, 22.491], [-3.016, -1.266, 22.49], [-1.68, 8.002, 22.492], [-5.693, -3.582, 22.492], [-4.354, 5.686, 22.492], [-7.032, 3.368, 22.492], [-7.7, 1.438, 23.747], [-2.346, 6.073, 23.747], [-7.03, -2.037, 23.745], [-5.023, 3.755, 23.746], [-1.678, 2.597, 23.746], [-8.367, 4.913, 23.745], [-4.355, 0.279, 23.746], [-3.016, 9.546, 23.746], [-5.691, 7.231, 23.744]]}, "structure_relaxed_in_r2scan": {"lattice_angstrom": [[-2.007, 10.427, 0.0], [-8.027, -6.951, 0.0], [-3.853, 2.074, 44.892]], "species": ["Ca", "Ca", "Ca", "Ca", "Ca", "Ca", "Ca", "Ca", "Ca", "N", "N", "N", "N", "N", "N", "N", "N", "N", "Ca", "Ca", "Ca", "Ca", "Ca", "Ca", "Ca", "Ca", "Ca", "Ge", "Ge", "Ge", "Ge", "Ge", "Ge", "Ge", "Ge", "Ge", "Ge", "Ge", "Ge", "Ge", "Ge", "Ge", "Ge", "Ge", "Ge", "Ge", "Ge", "Ge", "Ge", "Ge", "Ge", "Ge", "Ge", "Ge", "Ge", "Ge", "Ge", "Ge", "Ge", "Ge", "Ge", "Ge", "Ge", "Ge", "Ge", "Ge", "Ge", "Ge", "Ge", "Ge", "Ge", "Ge", "Ge", "Ge", "Ge", "Ge", "Ge", "Ge", "Ge", "Ge", "Ge", "Ge", "Ge", "Ge", "Ge", "Ge", "Ge", "Ge", "Ge", "Ge", "Ge", "Ge", "Ge", "Ge", "Ge", "Ge", "Ge", "Ge", "Ge", "Ge", "Ge", "Ge", "Ge", "Ge", "Ge", "Ge", "Ge", "Ge", "Ge", "Ge", "Ge", "Ge", "Ge", "Ge", "Ge", "Ge", "Ge", "Ge", "Ge", "Ge", "Ge", "Ge", "Ge", "Ge", "Ge", "Ge", "Ge", "Ge", "Ge", "Ge", "Ge", "Ge", "Ge", "Ge", "Ge", "Ge", "Ge", "Ge", "Ge", "Ca", "Ca", "Ca", "Ca", "Ca", "Ca", "Ca", "Ca", "Ca", "N", "N", "N", "N", "N", "N", "N", "N", "N", "Ca", "Ca", "Ca", "Ca", "Ca", "Ca", "Ca", "Ca", "Ca", "Ca", "Ca", "Ca", "Ca", "Ca", "Ca", "Ca", "Ca", "Ca", "N", "N", "N", "N", "N", "N", "N", "N", "N", "Ca", "Ca", "Ca", "Ca", "Ca", "Ca", "Ca", "Ca", "Ca"], "cartesian_positions_angstrom": [[-9.834, 3.586, -17.254], [-6.452, 2.377, -17.183], [-9.182, 0.061, -17.179], [-4.524, 8.207, -17.152], [-7.122, 5.901, -17.148], [-8.479, -3.347, -17.149], [-3.153, 1.277, -17.146], [-3.81, 4.725, -17.131], [-5.813, -1.074, -17.086], [-2.502, 8.609, -16.023], [-7.811, 3.928, -16.027], [-1.104, 1.664, -16.009], [-1.812, 5.126, -15.959], [-4.473, 2.79, -15.959], [-7.174, 0.464, -15.945], [-5.151, 6.267, -15.941], [-3.809, -0.655, -15.906], [-6.47, -3.0, -15.903], [-8.529, 2.01, -14.811], [-1.785, -0.234, -14.739], [-7.098, -4.95, -14.735], [-3.198, 6.709, -14.638], [-5.82, 4.269, -14.64], [-2.421, 3.21, -14.593], [-7.85, -1.453, -14.571], [-5.164, 0.851, -14.57], [-4.468, -2.603, -14.53], [-5.989, -1.147, -12.05], [-3.999, 2.323, -12.015], [-6.03, 5.801, -12.009], [-1.968, 5.746, -12.01], [-2.005, -1.285, -11.989], [-8.127, -4.61, -11.985], [-7.944, 2.356, -11.959], [-10.044, 3.466, -11.134], [-6.057, -3.464, -11.115], [-3.988, -0.009, -11.1], [-8.006, 0.016, -11.104], [-4.004, 6.889, -11.049], [-5.986, 3.505, -11.044], [-2.041, 3.486, -11.012], [-10.034, 3.469, -8.649], [-6.023, -3.476, -8.639], [-4.011, -0.005, -8.63], [-8.018, -0.007, -8.632], [-4.004, 6.934, -8.595], [-6.009, 3.482, -8.591], [-2.014, 3.47, -8.57], [-4.017, -2.319, -7.8], [-8.037, 4.638, -7.803], [-1.999, 8.112, -7.8], [-6.019, 1.158, -7.795], [-2.007, 1.146, -7.792], [-8.023, -2.314, -7.79], [-4.015, 4.635, -7.764], [-8.027, -2.317, -5.325], [-2.007, 8.11, -5.325], [-6.02, 1.158, -5.325], [-8.027, 4.634, -5.325], [-2.007, 1.158, -5.325], [-4.013, 4.634, -5.325], [-4.013, -2.317, -5.325], [-6.02, -1.158, -4.506], [-8.027, 2.317, -4.506], [-4.013, 2.317, -4.506], [-6.02, 5.793, -4.506], [-8.027, -4.634, -4.506], [-2.007, 5.793, -4.506], [-2.007, -1.158, -4.506], [-6.02, -1.158, -2.048], [-8.027, 2.317, -2.048], [-4.013, 2.317, -2.048], [-6.02, 5.793, -2.048], [-8.027, -4.634, -2.048], [-2.007, 5.793, -2.048], [-2.007, -1.158, -2.048], [-4.013, 0.0, -1.229], [-6.02, 3.476, -1.229], [-2.007, 3.476, -1.229], [-4.013, 6.951, -1.229], [-6.02, -3.476, -1.229], [-8.027, 0.0, -1.229], [-2.007, 10.427, -1.229], [-4.013, 0.0, 1.229], [-6.02, 3.476, 1.229], [-2.007, 3.476, 1.229], [-4.013, 6.951, 1.229], [-6.02, -3.476, 1.229], [-8.027, 0.0, 1.229], [0.0, 0.0, 1.229], [-2.007, 1.158, 2.048], [-4.013, 4.634, 2.048], [-8.027, -2.317, 2.048], [-2.007, 8.11, 2.048], [-4.013, -2.317, 2.048], [-6.02, 1.158, 2.048], [-8.027, 4.634, 2.048], [-2.007, 1.158, 4.506], [-4.013, 4.634, 4.506], [-8.027, -2.317, 4.506], [-2.007, 8.11, 4.506], [-4.013, -2.317, 4.506], [-6.02, 1.158, 4.506], [-8.027, 4.634, 4.506], [-8.027, -4.634, 5.325], [-2.007, 5.793, 5.325], [-6.02, -1.158, 5.325], [-8.027, 2.317, 5.325], [-2.007, -1.158, 5.325], [-4.013, 2.317, 5.325], [-6.02, 5.793, 5.325], [-4.012, 2.321, 7.766], [-2.002, -1.16, 7.788], [-6.029, -1.165, 7.793], [-8.019, -4.64, 7.798], [-8.024, 2.316, 7.799], [-2.008, 5.796, 7.8], [-6.019, 5.803, 7.805], [-4.02, 0.013, 8.57], [-2.014, 3.47, 8.594], [-6.007, 3.479, 8.601], [-10.037, 3.475, 8.63], [-4.014, 6.966, 8.64], [-8.029, 0.004, 8.636], [-6.028, -3.469, 8.65], [-4.017, 0.036, 11.013], [-2.052, 3.442, 11.048], [-5.975, 3.466, 11.059], [-10.016, 3.474, 11.101], [-4.019, 7.001, 11.116], [-8.022, -0.024, 11.109], [-6.036, -3.471, 11.134], [-7.964, 4.601, 11.958], [-4.055, -2.2, 11.988], [-3.998, 4.685, 12.007], [-8.138, -2.359, 12.005], [-2.037, 1.136, 12.019], [-5.999, 1.164, 12.018], [-1.979, 8.125, 12.053], [-2.39, 6.127, 14.536], [-7.778, 1.52, 14.579], [-1.067, -0.785, 14.59], [-4.359, 0.319, 14.598], [-1.713, 2.736, 14.632], [-5.136, 3.79, 14.668], [-7.015, -1.948, 14.719], [-3.718, -3.183, 14.754], [-6.431, -5.413, 14.825], [-8.399, -0.414, 15.906], [-3.729, 7.672, 15.924], [-3.073, 4.206, 15.95], [-9.108, 3.066, 15.962], [-2.391, 0.747, 15.972], [-5.747, 1.885, 15.971], [-5.037, -1.594, 16.016], [-7.744, -3.862, 16.025], [-6.422, 5.347, 16.042], [-1.731, 8.063, 17.099], [-3.735, 2.274, 17.142], [-1.074, 4.636, 17.15], [-6.398, -0.018, 17.149], [-3.03, -1.187, 17.163], [-4.369, 5.735, 17.167], [-0.427, 1.129, 17.188], [-7.091, 3.394, 17.2], [-5.73, -3.494, 17.259], [-8.368, -0.49, 21.216], [-3.016, 4.145, 21.216], [-7.698, -3.966, 21.222], [-5.694, 1.826, 21.218], [-2.347, 0.666, 21.217], [-9.037, 2.984, 21.218], [-5.024, -1.651, 21.222], [-3.685, 7.618, 21.216], [-6.362, 5.302, 21.223], [-1.01, 4.529, 22.473], [-3.685, 2.212, 22.468], [-0.341, 1.052, 22.474], [-6.362, -0.105, 22.474], [-3.016, -1.264, 22.472], [-1.679, 8.004, 22.473], [-5.692, -3.581, 22.481], [-4.354, 5.687, 22.474], [-7.03, 3.37, 22.476], [-7.7, 1.438, 23.735], [-2.347, 6.073, 23.734], [-7.031, -2.035, 23.735], [-5.022, 3.755, 23.73], [-1.68, 2.598, 23.729], [-8.368, 4.913, 23.734], [-4.354, 0.281, 23.729], [-3.017, 9.548, 23.733], [-5.69, 7.232, 23.734]]}}, {"contact_face": "(0001)", "contact_strains_percent": [-1.4, -1.4], "area_angstrom2": 97.6, "formula": "Ca54Ge112N27", "electron_barrier_eV": 0.76, "hole_barrier_eV": -0.1, "interface_energy_J_per_m2": -0.27, "k_mesh": [4, 4, 1], "largest_force_eV_per_angstrom": 0.067, "relaxation_settled": true, "thickest_mixed_layer_angstrom": 0.0, "contact_atoms": 81, "contact_atoms_over_3.6_angstrom_from_the_semiconductors": 63, "structure_from_the_learned_potential": {"lattice_angstrom": [[-2.007, 10.427, 0.0], [-8.027, -6.951, 0.0], [0.951, 4.34, 44.98]], "species": ["Ca", "Ca", "Ca", "Ca", "Ca", "Ca", "Ca", "Ca", "Ca", "N", "N", "N", "N", "N", "N", "N", "N", "N", "Ca", "Ca", "Ca", "Ca", "Ca", "Ca", "Ca", "Ca", "Ca", "Ge", "Ge", "Ge", "Ge", "Ge", "Ge", "Ge", "Ge", "Ge", "Ge", "Ge", "Ge", "Ge", "Ge", "Ge", "Ge", "Ge", "Ge", "Ge", "Ge", "Ge", "Ge", "Ge", "Ge", "Ge", "Ge", "Ge", "Ge", "Ge", "Ge", "Ge", "Ge", "Ge", "Ge", "Ge", "Ge", "Ge", "Ge", "Ge", "Ge", "Ge", "Ge", "Ge", "Ge", "Ge", "Ge", "Ge", "Ge", "Ge", "Ge", "Ge", "Ge", "Ge", "Ge", "Ge", "Ge", "Ge", "Ge", "Ge", "Ge", "Ge", "Ge", "Ge", "Ge", "Ge", "Ge", "Ge", "Ge", "Ge", "Ge", "Ge", "Ge", "Ge", "Ge", "Ge", "Ge", "Ge", "Ge", "Ge", "Ge", "Ge", "Ge", "Ge", "Ge", "Ge", "Ge", "Ge", "Ge", "Ge", "Ge", "Ge", "Ge", "Ge", "Ge", "Ge", "Ge", "Ge", "Ge", "Ge", "Ge", "Ge", "Ge", "Ge", "Ge", "Ge", "Ge", "Ge", "Ge", "Ge", "Ge", "Ge", "Ge", "Ca", "Ca", "Ca", "Ca", "Ca", "Ca", "Ca", "Ca", "Ca", "N", "N", "N", "N", "N", "N", "N", "N", "N", "Ca", "Ca", "Ca", "Ca", "Ca", "Ca", "Ca", "Ca", "Ca", "Ca", "Ca", "Ca", "Ca", "Ca", "Ca", "Ca", "Ca", "Ca", "N", "N", "N", "N", "N", "N", "N", "N", "N", "Ca", "Ca", "Ca", "Ca", "Ca", "Ca", "Ca", "Ca", "Ca"], "cartesian_positions_angstrom": [[-8.039, 4.508, -17.269], [-1.387, 2.226, -17.186], [-2.734, 9.132, -17.18], [-6.694, -2.406, -17.177], [-7.388, 0.998, -17.176], [-5.335, 6.83, -17.164], [-4.68, 3.33, -17.162], [-4.037, -0.122, -17.148], [-2.031, 5.671, -17.106], [-8.057, -6.275, -16.03], [-6.729, 2.943, -16.017], [-5.339, -3.996, -16.015], [-6.034, -0.511, -15.959], [-3.367, 1.808, -15.954], [-2.699, -1.657, -15.953], [-8.697, -2.811, -15.934], [-9.405, 0.654, -15.926], [-4.028, 5.266, -15.91], [-7.329, -4.354, -14.788], [-8.765, 2.605, -14.777], [-6.041, 4.832, -14.742], [-2.016, 0.323, -14.654], [-4.659, -2.086, -14.629], [-5.416, 1.401, -14.622], [-8.038, -0.88, -14.579], [-2.672, 3.742, -14.572], [-3.383, 7.22, -14.565], [-6.061, -1.146, -12.039], [-3.98, 2.354, -12.035], [-1.965, -1.228, -12.029], [-2.001, 5.778, -12.032], [-6.005, 5.876, -11.975], [-7.944, 2.287, -11.964], [-8.094, -4.667, -11.959], [-3.998, -0.009, -11.167], [-6.053, -3.465, -11.112], [-10.008, 3.44, -11.111], [-5.983, 3.513, -11.104], [-8.033, -0.01, -11.065], [-2.009, 3.489, -11.048], [-3.984, 6.937, -11.045], [-4.007, -0.002, -8.675], [-6.022, -3.475, -8.642], [-6.011, 3.485, -8.635], [-10.023, 3.468, -8.64], [-8.019, -0.014, -8.607], [-2.015, 3.477, -8.595], [-3.995, 6.956, -8.593], [-6.005, 1.16, -7.798], [-8.023, 4.635, -7.794], [-4.015, -2.311, -7.795], [-2.005, 1.144, -7.794], [-8.021, -2.329, -7.778], [-1.989, 8.115, -7.776], [-4.018, 4.637, -7.772], [-8.027, -2.317, -5.325], [-2.007, 8.11, -5.325], [-6.02, 1.158, -5.325], [-8.027, 4.634, -5.325], [-2.007, 1.158, -5.325], [-4.013, 4.634, -5.325], [-4.013, -2.317, -5.325], [-6.02, -1.158, -4.506], [-8.027, 2.317, -4.506], [-4.013, 2.317, -4.506], [-6.02, 5.793, -4.506], [-8.027, -4.634, -4.506], [-2.007, 5.793, -4.506], [-2.007, -1.158, -4.506], [-6.02, -1.158, -2.048], [-8.027, 2.317, -2.048], [-4.013, 2.317, -2.048], [-6.02, 5.793, -2.048], [-8.027, -4.634, -2.048], [-2.007, 5.793, -2.048], [-2.007, -1.158, -2.048], [-4.013, 0.0, -1.229], [-6.02, 3.476, -1.229], [-2.007, 3.476, -1.229], [-4.013, 6.951, -1.229], [-6.02, -3.476, -1.229], [-8.027, 0.0, -1.229], [-2.007, 10.427, -1.229], [-4.013, 0.0, 1.229], [-6.02, 3.476, 1.229], [-2.007, 3.476, 1.229], [-4.013, 6.951, 1.229], [-6.02, -3.476, 1.229], [-8.027, 0.0, 1.229], [0.0, 0.0, 1.229], [-2.007, 1.158, 2.048], [-4.013, 4.634, 2.048], [-8.027, -2.317, 2.048], [-2.007, 8.11, 2.048], [-4.013, -2.317, 2.048], [-6.02, 1.158, 2.048], [-8.027, 4.634, 2.048], [-2.007, 1.158, 4.506], [-4.013, 4.634, 4.506], [-8.027, -2.317, 4.506], [-2.007, 8.11, 4.506], [-4.013, -2.317, 4.506], [-6.02, 1.158, 4.506], [-8.027, 4.634, 4.506], [-8.027, -4.634, 5.325], [-2.007, 5.793, 5.325], [-6.02, -1.158, 5.325], [-8.027, 2.317, 5.325], [-2.007, -1.158, 5.325], [-4.013, 2.317, 5.325], [-6.02, 5.793, 5.325], [-4.016, 2.325, 7.765], [-8.02, -4.644, 7.784], [-2.01, -1.164, 7.785], [-6.041, -1.164, 7.786], [-6.02, 5.806, 7.791], [-8.029, 2.317, 7.795], [-2.007, 5.798, 7.799], [-4.028, 0.01, 8.58], [-2.007, 3.461, 8.601], [-6.01, 3.483, 8.607], [-6.027, -3.477, 8.636], [-10.043, 3.468, 8.636], [-4.016, 6.957, 8.652], [-8.03, 0.005, 8.662], [-4.036, 0.034, 11.03], [-2.041, 3.43, 11.058], [-5.98, 3.48, 11.064], [-6.041, -3.482, 11.106], [-10.031, 3.47, 11.108], [-4.033, 6.992, 11.134], [-8.031, -0.022, 11.151], [-7.976, 4.598, 11.944], [-4.08, -2.228, 11.976], [-8.103, -2.39, 12.003], [-3.972, 4.656, 12.01], [-2.043, 1.108, 12.027], [-6.002, 1.188, 12.03], [-2.002, 8.118, 12.063], [-4.353, 0.363, 14.565], [-2.382, 6.164, 14.602], [-1.71, 2.771, 14.601], [-1.057, -0.756, 14.611], [-7.773, 1.566, 14.619], [-5.123, 3.824, 14.662], [-7.004, -1.907, 14.725], [-3.714, -3.141, 14.765], [-6.423, -5.366, 14.813], [-3.728, 2.322, 15.894], [-3.037, -1.168, 15.952], [-6.389, 0.011, 15.953], [-0.396, 1.187, 15.968], [-1.036, 4.663, 15.976], [-1.72, 8.117, 15.982], [-4.391, 5.772, 15.991], [-7.097, 3.476, 16.008], [-5.717, -3.462, 16.053], [-2.398, 0.79, 17.123], [-5.724, 1.917, 17.142], [-3.05, 4.242, 17.146], [-8.407, -0.361, 17.166], [-3.697, 7.723, 17.174], [-9.107, 3.077, 17.197], [-5.034, -1.502, 17.202], [-7.77, -3.83, 17.223], [-6.381, 5.387, 17.255], [-3.739, 2.3, 21.236], [-1.063, 4.618, 21.238], [-6.414, -0.015, 21.239], [-3.07, -1.174, 21.238], [-0.395, 1.143, 21.238], [-5.746, -3.491, 21.238], [-4.408, 5.776, 21.238], [-1.732, 8.095, 21.24], [-7.084, 3.46, 21.237], [-2.4, 0.757, 22.496], [-7.752, -3.877, 22.498], [-5.076, -1.56, 22.496], [-3.738, 7.709, 22.498], [-9.09, 3.075, 22.5], [-6.414, 5.391, 22.498], [-3.07, 4.232, 22.496], [-8.42, -0.4, 22.498], [-5.745, 1.916, 22.496], [-5.074, 3.848, 23.751], [-2.399, 6.166, 23.752], [-7.75, 1.533, 23.754], [-4.404, 0.373, 23.753], [-1.73, 2.69, 23.752], [-7.081, -1.944, 23.753], [-3.736, -3.103, 23.752], [-1.06, -0.785, 23.754], [-6.413, -5.42, 23.753]]}, "structure_relaxed_in_r2scan": {"lattice_angstrom": [[-2.007, 10.427, 0.0], [-8.027, -6.951, 0.0], [0.951, 4.351, 44.898]], "species": ["Ca", "Ca", "Ca", "Ca", "Ca", "Ca", "Ca", "Ca", "Ca", "N", "N", "N", "N", "N", "N", "N", "N", "N", "Ca", "Ca", "Ca", "Ca", "Ca", "Ca", "Ca", "Ca", "Ca", "Ge", "Ge", "Ge", "Ge", "Ge", "Ge", "Ge", "Ge", "Ge", "Ge", "Ge", "Ge", "Ge", "Ge", "Ge", "Ge", "Ge", "Ge", "Ge", "Ge", "Ge", "Ge", "Ge", "Ge", "Ge", "Ge", "Ge", "Ge", "Ge", "Ge", "Ge", "Ge", "Ge", "Ge", "Ge", "Ge", "Ge", "Ge", "Ge", "Ge", "Ge", "Ge", "Ge", "Ge", "Ge", "Ge", "Ge", "Ge", "Ge", "Ge", "Ge", "Ge", "Ge", "Ge", "Ge", "Ge", "Ge", "Ge", "Ge", "Ge", "Ge", "Ge", "Ge", "Ge", "Ge", "Ge", "Ge", "Ge", "Ge", "Ge", "Ge", "Ge", "Ge", "Ge", "Ge", "Ge", "Ge", "Ge", "Ge", "Ge", "Ge", "Ge", "Ge", "Ge", "Ge", "Ge", "Ge", "Ge", "Ge", "Ge", "Ge", "Ge", "Ge", "Ge", "Ge", "Ge", "Ge", "Ge", "Ge", "Ge", "Ge", "Ge", "Ge", "Ge", "Ge", "Ge", "Ge", "Ge", "Ge", "Ge", "Ge", "Ge", "Ca", "Ca", "Ca", "Ca", "Ca", "Ca", "Ca", "Ca", "Ca", "N", "N", "N", "N", "N", "N", "N", "N", "N", "Ca", "Ca", "Ca", "Ca", "Ca", "Ca", "Ca", "Ca", "Ca", "Ca", "Ca", "Ca", "Ca", "Ca", "Ca", "Ca", "Ca", "Ca", "N", "N", "N", "N", "N", "N", "N", "N", "N", "Ca", "Ca", "Ca", "Ca", "Ca", "Ca", "Ca", "Ca", "Ca"], "cartesian_positions_angstrom": [[-8.036, 4.508, -17.253], [-1.381, 2.23, -17.173], [-2.732, 9.136, -17.165], [-6.688, -2.407, -17.166], [-7.388, 1.0, -17.165], [-5.331, 6.829, -17.153], [-4.678, 3.329, -17.151], [-4.034, -0.121, -17.133], [-2.029, 5.673, -17.092], [-8.053, -6.271, -16.029], [-6.73, 2.941, -16.017], [-5.337, -3.999, -16.015], [-6.033, -0.513, -15.959], [-3.366, 1.809, -15.952], [-2.696, -1.659, -15.95], [-8.691, -2.811, -15.932], [-9.404, 0.657, -15.924], [-4.03, 5.262, -15.91], [-7.329, -4.351, -14.781], [-8.765, 2.606, -14.771], [-6.039, 4.833, -14.74], [-2.013, 0.327, -14.643], [-4.658, -2.094, -14.62], [-5.419, 1.401, -14.614], [-8.041, -0.879, -14.572], [-2.668, 3.743, -14.559], [-3.385, 7.214, -14.552], [-6.056, -1.155, -12.03], [-3.985, 2.342, -12.026], [-1.964, -1.232, -12.02], [-1.999, 5.766, -12.036], [-6.01, 5.883, -11.979], [-7.928, 2.279, -11.965], [-8.106, -4.692, -11.961], [-4.004, -0.006, -11.146], [-6.071, -3.468, -11.103], [-10.01, 3.429, -11.091], [-5.985, 3.526, -11.09], [-8.037, -0.01, -11.055], [-2.018, 3.485, -11.037], [-3.99, 6.939, -11.037], [-4.008, -0.006, -8.659], [-6.027, -3.481, -8.631], [-6.01, 3.484, -8.623], [-10.021, 3.46, -8.623], [-8.022, -0.016, -8.6], [-2.013, 3.472, -8.587], [-3.999, 6.949, -8.587], [-6.012, 1.161, -7.805], [-8.026, 4.635, -7.797], [-4.019, -2.313, -7.803], [-2.007, 1.147, -7.801], [-8.027, -2.325, -7.781], [-1.996, 8.11, -7.779], [-4.018, 4.638, -7.776], [-8.027, -2.317, -5.325], [-2.007, 8.11, -5.325], [-6.02, 1.158, -5.325], [-8.027, 4.634, -5.325], [-2.007, 1.158, -5.325], [-4.013, 4.634, -5.325], [-4.013, -2.317, -5.325], [-6.02, -1.158, -4.506], [-8.027, 2.317, -4.506], [-4.013, 2.317, -4.506], [-6.02, 5.793, -4.506], [-8.027, -4.634, -4.506], [-2.007, 5.793, -4.506], [-2.007, -1.158, -4.506], [-6.02, -1.158, -2.048], [-8.027, 2.317, -2.048], [-4.013, 2.317, -2.048], [-6.02, 5.793, -2.048], [-8.027, -4.634, -2.048], [-2.007, 5.793, -2.048], [-2.007, -1.158, -2.048], [-4.013, 0.0, -1.229], [-6.02, 3.476, -1.229], [-2.007, 3.476, -1.229], [-4.013, 6.951, -1.229], [-6.02, -3.476, -1.229], [-8.027, 0.0, -1.229], [-2.007, 10.427, -1.229], [-4.013, 0.0, 1.229], [-6.02, 3.476, 1.229], [-2.007, 3.476, 1.229], [-4.013, 6.951, 1.229], [-6.02, -3.476, 1.229], [-8.027, 0.0, 1.229], [0.0, 0.0, 1.229], [-2.007, 1.158, 2.048], [-4.013, 4.634, 2.048], [-8.027, -2.317, 2.048], [-2.007, 8.11, 2.048], [-4.013, -2.317, 2.048], [-6.02, 1.158, 2.048], [-8.027, 4.634, 2.048], [-2.007, 1.158, 4.506], [-4.013, 4.634, 4.506], [-8.027, -2.317, 4.506], [-2.007, 8.11, 4.506], [-4.013, -2.317, 4.506], [-6.02, 1.158, 4.506], [-8.027, 4.634, 4.506], [-8.027, -4.634, 5.325], [-2.007, 5.793, 5.325], [-6.02, -1.158, 5.325], [-8.027, 2.317, 5.325], [-2.007, -1.158, 5.325], [-4.013, 2.317, 5.325], [-6.02, 5.793, 5.325], [-4.011, 2.324, 7.768], [-8.02, -4.643, 7.791], [-2.005, -1.159, 7.792], [-6.032, -1.16, 7.792], [-6.017, 5.806, 7.796], [-8.023, 2.317, 7.803], [-2.007, 5.798, 7.808], [-4.024, 0.016, 8.576], [-2.008, 3.468, 8.596], [-6.006, 3.489, 8.598], [-6.028, -3.47, 8.625], [-10.038, 3.475, 8.631], [-4.019, 6.966, 8.648], [-8.028, 0.007, 8.652], [-4.032, 0.038, 11.021], [-2.03, 3.428, 11.049], [-5.961, 3.49, 11.053], [-6.039, -3.479, 11.095], [-10.017, 3.472, 11.103], [-4.03, 6.999, 11.129], [-8.019, -0.017, 11.134], [-7.963, 4.613, 11.95], [-4.095, -2.21, 11.983], [-8.106, -2.372, 12.0], [-3.956, 4.677, 12.012], [-2.042, 1.115, 12.031], [-6.002, 1.212, 12.027], [-1.996, 8.127, 12.055], [-4.351, 0.365, 14.551], [-2.386, 6.165, 14.598], [-1.712, 2.773, 14.595], [-1.055, -0.746, 14.608], [-7.772, 1.563, 14.614], [-5.125, 3.821, 14.648], [-7.003, -1.916, 14.728], [-3.712, -3.132, 14.768], [-6.418, -5.366, 14.821], [-3.729, 2.324, 15.891], [-3.035, -1.17, 15.954], [-6.39, 0.01, 15.952], [-0.394, 1.189, 15.972], [-1.034, 4.661, 15.98], [-1.721, 8.118, 15.983], [-4.394, 5.771, 15.993], [-7.1, 3.477, 16.007], [-5.714, -3.463, 16.057], [-2.399, 0.792, 17.113], [-5.725, 1.916, 17.129], [-3.054, 4.239, 17.136], [-8.407, -0.361, 17.157], [-3.697, 7.721, 17.168], [-9.108, 3.077, 17.189], [-5.032, -1.502, 17.194], [-7.77, -3.831, 17.218], [-6.381, 5.383, 17.242], [-3.737, 2.305, 21.216], [-1.062, 4.621, 21.222], [-6.413, -0.012, 21.219], [-3.067, -1.171, 21.219], [-0.392, 1.146, 21.224], [-5.744, -3.49, 21.225], [-4.407, 5.78, 21.225], [-1.73, 8.099, 21.226], [-7.083, 3.464, 21.226], [-2.399, 0.76, 22.474], [-7.751, -3.874, 22.48], [-5.074, -1.557, 22.473], [-3.737, 7.712, 22.478], [-9.088, 3.077, 22.483], [-6.413, 5.394, 22.482], [-3.068, 4.235, 22.477], [-8.419, -0.398, 22.477], [-5.744, 1.919, 22.475], [-5.074, 3.848, 23.736], [-2.399, 6.167, 23.736], [-7.749, 1.532, 23.739], [-4.405, 0.374, 23.731], [-1.732, 2.69, 23.735], [-7.081, -1.942, 23.734], [-3.737, -3.1, 23.735], [-1.062, -0.784, 23.74], [-6.413, -5.418, 23.742]]}}, {"contact_face": "(0001)", "contact_strains_percent": [-3.2, -3.2], "area_angstrom2": 41.8, "formula": "Ca28Ge42N12", "electron_barrier_eV": 0.19, "hole_barrier_eV": 0.46, "interface_energy_J_per_m2": -0.21, "k_mesh": [4, 4, 1], "largest_force_eV_per_angstrom": 0.087, "relaxation_settled": true, "thickest_mixed_layer_angstrom": 1.5, "contact_atoms": 40, "contact_atoms_over_3.6_angstrom_from_the_semiconductors": 30, "structure_from_the_learned_potential": {"lattice_angstrom": [[0.0, 6.951, 0.0], [-6.02, -3.476, 0.0], [1.617, 0.411, 44.856]], "species": ["Ca", "Ca", "Ca", "Ca", "N", "N", "N", "N", "Ca", "Ca", "Ca", "Ca", "Ge", "Ge", "Ge", "Ca", "Ca", "Ge", "Ge", "Ge", "Ge", "Ge", "Ge", "Ge", "Ge", "Ge", "Ge", "Ge", "Ge", "Ge", "Ge", "Ge", "Ge", "Ge", "Ge", "Ge", "Ge", "Ge", "Ge", "Ge", "Ge", "Ge", "Ge", "Ge", "Ge", "Ge", "Ge", "Ge", "Ge", "Ge", "Ge", "Ge", "Ge", "Ca", "Ca", "Ge", "Ge", "Ge", "Ca", "Ca", "Ca", "Ca", "N", "N", "N", "N", "Ca", "Ca", "Ca", "Ca", "Ca", "Ca", "Ca", "Ca", "N", "N", "N", "N", "Ca", "Ca", "Ca", "Ca"], "cartesian_positions_angstrom": [[-1.361, 0.131, -17.163], [-4.396, 1.888, -17.163], [-1.361, 3.634, -17.148], [-4.381, -1.594, -17.136], [-2.371, 1.878, -15.955], [-5.394, 3.632, -15.87], [-2.352, 5.361, -15.86], [-5.407, 0.132, -15.844], [-3.368, 3.608, -14.629], [-3.393, 0.156, -14.662], [-0.411, 1.86, -14.606], [-0.319, 5.374, -14.547], [-4.01, 1.799, -12.292], [-5.24, 3.841, -11.494], [-2.705, 3.819, -11.383], [-2.149, -0.033, -10.866], [-5.81, -0.077, -10.865], [-2.08, 3.528, -8.743], [-5.938, 3.54, -8.771], [-3.997, 0.015, -8.641], [0.001, 4.689, -7.822], [-1.986, 1.203, -7.808], [-4.011, -2.258, -7.749], [-2.007, 1.158, -5.325], [-4.013, -2.317, -5.325], [0.0, 4.634, -5.325], [0.0, 2.317, -4.506], [-2.007, 5.793, -4.506], [-4.013, 2.317, -4.506], [0.0, 2.317, -2.048], [-2.007, -1.158, -2.048], [-4.013, 2.317, -2.048], [-4.013, 0.0, -1.229], [0.0, 6.951, -1.229], [-2.007, 3.476, -1.229], [-4.013, 0.0, 1.229], [0.0, 0.0, 1.229], [-2.007, 3.476, 1.229], [-2.007, 1.158, 2.048], [-4.013, 4.634, 2.048], [0.0, 4.634, 2.048], [-2.007, 1.158, 4.506], [-4.013, -2.317, 4.506], [0.0, 4.634, 4.506], [0.0, 2.317, 5.325], [-2.007, 5.793, 5.325], [-4.013, 2.317, 5.325], [-2.065, -1.127, 7.748], [-4.046, 2.355, 7.81], [-0.054, 2.344, 7.821], [-4.028, 0.02, 8.642], [-0.088, 6.914, 8.741], [-2.026, 3.581, 8.768], [-4.867, -1.59, 10.87], [-3.065, 1.604, 10.865], [-0.661, 6.516, 11.374], [-1.944, 4.332, 11.494], [-5.578, 0.909, 12.294], [-0.799, 2.432, 14.55], [-3.817, 4.076, 14.609], [-3.836, 0.64, 14.662], [-0.791, 5.86, 14.632], [-4.823, -1.115, 15.853], [-1.807, 0.669, 15.864], [-1.829, 4.122, 15.88], [-4.818, 2.388, 15.957], [-2.815, 5.86, 17.14], [-5.833, 4.138, 17.151], [-5.837, 0.636, 17.166], [-2.8, 2.386, 17.165], [-4.795, -1.132, 21.151], [-1.785, 0.605, 21.152], [-4.795, 2.342, 21.154], [-1.784, 4.081, 21.151], [-5.801, 4.079, 22.428], [-2.79, 5.817, 22.429], [-5.8, 0.604, 22.43], [-2.79, 2.341, 22.428], [-3.792, 0.605, 23.701], [-0.783, 2.343, 23.698], [-3.792, 4.08, 23.699], [-0.783, 5.818, 23.7]]}, "structure_relaxed_in_r2scan": {"lattice_angstrom": [[0.0, 6.951, 0.0], [-6.02, -3.476, 0.0], [1.593, 0.407, 44.689]], "species": ["Ca", "Ca", "Ca", "Ca", "N", "N", "N", "N", "Ca", "Ca", "Ca", "Ca", "Ge", "Ge", "Ge", "Ca", "Ca", "Ge", "Ge", "Ge", "Ge", "Ge", "Ge", "Ge", "Ge", "Ge", "Ge", "Ge", "Ge", "Ge", "Ge", "Ge", "Ge", "Ge", "Ge", "Ge", "Ge", "Ge", "Ge", "Ge", "Ge", "Ge", "Ge", "Ge", "Ge", "Ge", "Ge", "Ge", "Ge", "Ge", "Ge", "Ge", "Ge", "Ca", "Ca", "Ge", "Ge", "Ge", "Ca", "Ca", "Ca", "Ca", "N", "N", "N", "N", "Ca", "Ca", "Ca", "Ca", "Ca", "Ca", "Ca", "Ca", "N", "N", "N", "N", "Ca", "Ca", "Ca", "Ca"], "cartesian_positions_angstrom": [[-1.338, 0.15, -17.216], [-4.361, 1.902, -17.213], [-1.34, 3.645, -17.196], [-4.353, -1.581, -17.192], [-2.339, 1.897, -15.954], [-5.36, 3.646, -15.912], [-2.325, 5.382, -15.88], [-5.374, 0.148, -15.88], [-3.344, 3.626, -14.669], [-3.361, 0.183, -14.709], [-0.367, 1.873, -14.673], [-0.29, 5.394, -14.621], [-4.024, 1.825, -12.278], [-5.306, 3.822, -11.487], [-2.728, 3.787, -11.37], [-2.188, -0.07, -10.854], [-5.829, -0.111, -10.836], [-2.112, 3.514, -8.733], [-5.962, 3.552, -8.761], [-4.018, 0.041, -8.621], [-0.018, 4.692, -7.828], [-1.995, 1.195, -7.798], [-4.027, -2.252, -7.754], [-2.007, 1.158, -5.325], [-4.013, -2.317, -5.325], [0.0, 4.634, -5.325], [0.0, 2.317, -4.506], [-2.007, 5.793, -4.506], [-4.013, 2.317, -4.506], [0.0, 2.317, -2.048], [-2.007, -1.158, -2.048], [-4.013, 2.317, -2.048], [-4.013, 0.0, -1.229], [0.0, 6.951, -1.229], [-2.007, 3.476, -1.229], [-4.013, 0.0, 1.229], [0.0, 0.0, 1.229], [-2.007, 3.476, 1.229], [-2.007, 1.158, 2.048], [-4.013, 4.634, 2.048], [0.0, 4.634, 2.048], [-2.007, 1.158, 4.506], [-4.013, -2.317, 4.506], [0.0, 4.634, 4.506], [0.0, 2.317, 5.325], [-2.007, 5.793, 5.325], [-4.013, 2.317, 5.325], [-2.058, -1.143, 7.745], [-4.04, 2.337, 7.809], [-0.041, 2.329, 7.82], [-4.013, 0.001, 8.62], [-0.074, 6.882, 8.735], [-2.005, 3.56, 8.756], [-4.858, -1.621, 10.846], [-3.076, 1.555, 10.867], [-0.635, 6.464, 11.365], [-1.938, 4.267, 11.433], [-5.594, 0.847, 12.3], [-0.796, 2.46, 14.656], [-3.813, 4.128, 14.7], [-3.844, 0.665, 14.736], [-0.798, 5.88, 14.68], [-4.819, -1.085, 15.929], [-1.806, 0.689, 15.907], [-1.827, 4.15, 15.931], [-4.818, 2.42, 15.965], [-2.808, 5.885, 17.226], [-5.832, 4.151, 17.225], [-5.833, 0.673, 17.241], [-2.806, 2.41, 17.235], [-4.797, -1.132, 21.129], [-1.788, 0.604, 21.127], [-4.798, 2.341, 21.129], [-1.787, 4.08, 21.129], [-5.799, 4.082, 22.397], [-2.789, 5.82, 22.398], [-5.799, 0.606, 22.4], [-2.789, 2.344, 22.398], [-3.79, 0.61, 23.674], [-0.781, 2.347, 23.671], [-3.79, 4.085, 23.672], [-0.781, 5.823, 23.673]]}}], "notes_on_the_results": {"notes": ["at electron barriers under 0.28 eV the Fermi level is inside r²SCAN's own conduction band, whose electrons may hold the barrier up", "at hole barriers under 0.02 eV the Fermi level is inside r²SCAN's own valence band, whose holes may hold the barrier up", "a negative interface energy may mean that the two crystals gain by reacting, or may come from where a free chemical potential was put in its range. The barrier is that of the arrangements found, and another search could give a different one", "the search could add or remove atoms at the chemical potentials given, as if from a reservoir, and the interface energy includes what that gained; had the two crystals been their only source, with pure elements left over, the same cells would give −0.08 J/m², or less if those elements reacted in turn"]}, "run_times": ["structure search with the learned potential PET-MAD, 3 runs (82 to 193 atoms): 448 to 903 s each on 16 vCPUs (AMD EPYC).", "r²SCAN relaxation in our DFT code, 2 runs (193 atoms): 483 to 554 s each on 60 vCPUs (AMD EPYC).", "r²SCAN single point in our DFT code (193 atoms): 1,402 s on 60 vCPUs (Intel Xeon).", "r²SCAN single point in our DFT code (193 atoms): 368 s on 60 vCPUs (Intel Xeon).", "r²SCAN relaxation in our DFT code (82 atoms): 60 s on 16 vCPUs (AMD EPYC).", "r²SCAN single point in our DFT code (82 atoms): 85 s on 16 vCPUs (AMD EPYC)."]}